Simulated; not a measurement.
{"formula": "Rb2Tl2Br5", "space_group": "Ima2", "property": "plasma frequency and Fermi velocity", "method": {"name": "r²SCAN+rVV10", "program": "The DFT code and BoltzTraP2 26.3.1", "known_error": "In our tests on 28 metals, its plasma frequencies missed the measured ones by 13% in the median and were mostly too high, most of all in the magnets Fe and FeSn, at 1.7 and 2.6 times the measured."}, "notes": ["BoltzTraP2 interpolated the bands from 2592 irreducible k-points. The sums over the Fermi surface are at 300 K, without spin–orbit coupling. The plasma frequency is Drude's, unscreened. All electrons are taken to have one mean free path λ, which isn't calculated. Correlations that make electrons heavier are left out."], "structure": {"cell": {"a": 23.281, "b": 8.429, "c": 7.46}, "sites": [["Rb", "8c", 0.1064, 0.0291, 0], ["Tl", "4a", 0, 0, 0.498], ["Tl", "4b", 0.25, 0.5649, 0.0407], ["Br", "4b", 0.25, 0.5694, 0.4724], ["Br", "8c", 0.017, 0.7493, 0.2487], ["Br", "8c", 0.1242, 0.0675, 0.4956]], "relaxed_in": "r²SCAN+rVV10", "starting_structure": "a calculated one from the Alexandria database"}, "values": {"plasma_frequency_eV": 1.76, "rms_fermi_velocity_1e5_m_per_s": 6.34, "resistivity_times_mean_free_path_1e-16_ohm_m2": 102, "lowest_plasma_frequency_eV": 0.63, "highest_plasma_frequency_eV": 2.22, "resistivity_times_mean_free_path_along_best_axis_1e-16_ohm_m2": 67.1, "resistivity_times_mean_free_path_along_worst_axis_1e-16_ohm_m2": 792}, "ground_state": {"method": "r²SCAN+rVV10", "program": "dft", "energy_above_hull_meV_per_atom": 88, "magnetic_order": "none"}, "notes_on_the_results": {"notes": ["The plasma frequency is 2.22 eV along b, 2.00 along c and 0.63 along a, with a root mean square of 1.76. On their own k-mesh, these sums have 0.12 states per eV and atom at the Fermi level.", "The resistivity times λ is 67.1 × 10⁻¹⁶ Ω m² along b, 75.7 along c and 792 along a, with a harmonic mean of 102."]}, "run_times": {"this_property": ["r²SCAN+rVV10 single point with band energies, 2 runs (18 atoms, 72 k-points): 48 s (bands at 26 k-points) and 2.9 min (bands at 59 k-points) on 4 vCPUs (Intel Xeon).", "r²SCAN+rVV10 single point with band energies, 6 runs (18 atoms, 72 k-points): from 46 s (bands at 363 k-points) to 2.4 min (bands at 1,296 k-points) on 16 vCPUs, summing to 9.8 min.", "r²SCAN+rVV10 single point with band energies, 4 runs (18 atoms, 72 k-points): from 4 s (bands at 145 k-points) to 9 s (bands at 941 k-points) on one H100 GPU, summing to 26 s.", "BoltzTraP2, band interpolation and Boltzmann transport, 6 runs (18 atoms, 2 bands): from 2 s (26 irreducible k-points) to 44 s (2,592 irreducible k-points) on 4 vCPUs (AMD EPYC), summing to 62 s.", "Together these used 2.9 vCPU-hours and 26 s of an H100."]}}